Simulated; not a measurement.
{"formula": "NbRuAs", "space_group": "F-43m", "property": "band gap", "method": {"name": "HSE06, without phonons or spin–orbit coupling, but for the values that name the coupling", "program": "dft", "known_error": "In our tests on 13 compounds of Ru, Rh or Os without moments, to which it gave under 2.3 eV, HSE06's gap was always wider than the measured one, by 0.35 eV on average."}, "notes": ["HSE06's band edges were sought on its k-mesh, at points where the ground state's bands lie at or near their edges, and where its own levels pointed to a narrower gap. So a place that symmetry doesn't fix is usually taken from those bands, and is only rough.", "Coordinates of k are in the reciprocal axes of the conventional cell."], "values": {"band_gap_eV": 1.04, "gap_type": "indirect", "valence_top_at": "L", "conduction_bottom_at": "X", "least_direct_gap_eV": 2.45, "least_direct_gap_at": "near k = (0.76, 0.49, 0)", "band_gap_with_spin_orbit_eV": 1.03}, "structure": {"cell": {"a": 5.935}, "sites": [["Nb", "4a", 0, 0, 0], ["Ru", "4c", 0.25, 0.25, 0.25], ["As", "4b", 0.5, 0.5, 0.5]], "relaxed_in": "r²SCAN", "starting_structure": "a calculated one from the Alexandria database"}, "ground_state": {"method": "r²SCAN", "program": "dft", "energy_above_hull_meV_per_atom": 0, "band_gap_eV": 0.57, "magnetic_order": "none"}, "notes_on_the_results": {"notes": ["The gap with spin–orbit coupling is HSE06's, less the 0.01 eV that the coupling takes from the gap in r²SCAN on this structure."]}, "run_times": {"this_property": ["HSE06 single point with band energies, 2 runs (3 atoms, 7×7×7 k-mesh): 7 s (bands at 1 k-point) and 12 s (bands at 6 k-points) on 16 vCPUs (AMD EPYC).", "r²SCAN+SOC single point with band energies (3 atoms, 7×7×7 k-mesh, with a search for the band edges over many further k-points): 9 s on 4 vCPUs (AMD EPYC).", "Together these used 5.7 vCPU-minutes.", "Of these, the runs added for a study of the band edges with spin–orbit coupling (methods run: r²SCAN+SOC) used 36 vCPU-seconds.", "A calculation may also rest on runs that weren't added for it."]}}